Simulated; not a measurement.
{"formula": "Ga3AlP4", "space_group": "I-42m", "property": "point defect", "of": {"defect": "P on Ga's site", "site": ["Ga", "2a", 0, 0, 0]}, "method": {"name": "HSE06 supercell at one k-point, with the atoms held where r²SCAN left them after a search in PBEsol, and corrected for its size", "program": "VASP 6.6.1, with our DFT code for the band gap and the permittivities, and pydefect 0.10.1 for the correction", "known_error": "This sort of defect wasn't checked systematically, but donors' levels deeper than 0.1 eV were 0.3 eV from measured ones on average, and anion vacancies' 0.5 eV."}, "notes": ["Only the nearest neighbours are listed, so longer bonds may be left out.", "The remaining notes are on the crystal's structure and ground state.", "The gap in r²SCAN is typically 20 to 30% too narrow, by our tests."], "caution": "Some of these results are doubtful; see the notes after them.", "structure": {"cell": {"a": 5.459, "c": 10.918}, "sites": [["Ga", "2a", 0, 0, 0], ["Ga", "4d", 0, 0.5, 0.25], ["Al", "2b", 0, 0, 0.5], ["P", "8i", 0.2503, 0.2503, 0.375]], "relaxed_in": "r²SCAN", "starting_structure": "a calculated one from the Alexandria database"}, "values": {"host_band_gap_eV": 2.29, "stable_charges": [2, 1, 0, -1], "transition_levels": [{"charges": "+2/+1", "above_valence_band_eV": 1.15, "below_conduction_band_eV": 1.14}, {"charges": "+1/0", "above_valence_band_eV": 1.32, "below_conduction_band_eV": 0.97}, {"charges": "0/-1", "above_valence_band_eV": 2.12, "below_conduction_band_eV": 0.16}]}, "ground_state": {"method": "r²SCAN", "program": "our DFT code", "energy_above_hull_meV_per_atom": 3, "magnetic_order": "none"}, "notes_on_the_results": {"notes": ["Charges from +2 to −4 were calculated, in a supercell of 48 atoms whose images lie 10.2 Å apart. There, at one mean-value k-point, away from Γ, VASP relaxed 30 defect structures with PBEsol, and then, with r²SCAN, the best at each charge that the defect held. A relaxation stops, often at its first step in the second functional, once it is predicted to gain under 4 meV more in the first or 8 meV in the second, and that gain is counted. One that runs out of steps may have up to 50 meV left. The size correction (after Kumagai and Oba) uses a static permittivity of 10.9. Of two sites it is on the one that is lowest at a charge of +2, by 0.02 eV in PBEsol. Its other charges were started only there, and on another site its levels may differ.", "VASP then ran HSE06 on five of the defect's structures and on the perfect cell, with the atoms held. Those are the states that were stable in r²SCAN or might become so, and the hybrid hasn't tested any other charge. The valence-band top is the perfect cell's highest level, moved by r²SCAN's step from its k-point to the true top, and the gap of 2.3 eV is HSE06's by our DFT code.", "As the Fermi level rises through the gap, the defect's charge goes from +2 to +1, then 0, then −1. (+2/+1) lies 1.15 eV above the valence-band top and 1.14 eV below the conduction-band bottom. (+1/0) lies 1.32 eV above the valence-band top and 0.97 eV below the conduction-band bottom. (0/−1) lies 2.12 eV above the valence-band top and 0.16 eV below the conduction-band bottom.", "Counting from the valence-band top, the study from r²SCAN's energies, in the same gap, has (+2/+1) at 1.02 eV; (+1/0) at 1.34 eV; (0/−1) at 2.00 eV.", "At a charge of +2, it has 4 P at 2.24 Å, where Ga had 4 P at 2.36 Å. At a charge of +1, with one unpaired electron and 77% of the atoms' spin on four P, it has 4 P at 2.29 to 2.36 Å, where Ga had 4 P at 2.36 Å. At a charge of 0, it has 3 P at 2.23 Å, where Ga had 4 P at 2.36 Å (of which 1 P is now 3.49 Å away), and lies 1.2 Å off the site. At a charge of −1, with one unpaired electron and 67% of the atoms' spin on two P, it has 3 P at 2.21 to 2.45 Å, where Ga had 4 P at 2.36 Å (of which 1 P is now 3.41 Å away), and lies 1.2 Å off the site.", "The charge +1 is stable by only 0.09 eV, which is within this method's error, so it may not be stable at all."]}, "run_times": {"this_property": ["Our DFT code, r²SCAN single point (8 atoms, 75 k-points): 3 s on 4 vCPUs (AMD EPYC 9R45).", "Our DFT code, HSE06 single point with band energies (8 atoms, 75 k-points, bands at 3 k-points): 34 s on 16 vCPUs (AMD EPYC).", "Our DFT code, r²SCAN single point with band energies (8 atoms, 147 k-points, bands at 4 k-points): 13 s on 4 vCPUs (Intel Xeon Platinum 8259CL).", "Our DFT code, r²SCAN DFPT Γ-point phonons, permittivity and Born charges with their ground state (8 atoms, 5×5×5 k-mesh, further k-points of its own for the field's response): 97 s on 4 vCPUs (Intel Xeon Platinum 8259CL).", "pydefect, finite-size charge corrections, 35 runs: 2 to 3 s each on 4 vCPUs (AMD EPYC), summing to 77 s.", "Its runs, timed or not, include those on the perfect crystal, and the semilocal search for the defect's structures."]}}